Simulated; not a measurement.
{"formula": "Pd5In", "space_group": "P-62m", "property": "optical response and colour of a metal", "method": {"name": "r²SCAN", "program": "dft", "known_error": "In our tests on 21 metals, its reflectance near 633 nm missed the measured one by 4 percentage points in the median, but by 19 to 28 in copper, TiN and AuAl₂, and in an earlier test by 38 in VN."}, "notes": ["The spectrum is that of independent particles, without local fields or spin–orbit coupling. The free electrons' damping isn't calculated, but taken as 0.1 eV. The transitions between bands are smeared by 0.1 eV, and their lifetimes, which would smooth peaks and dips, are left out.", "A reflectance is a flat surface's at normal incidence, and the colour is that of its mirror reflection in daylight. They and ε are means over polarisations. The film is free-standing and has that mean ε, and the sunlight is AM1.5G. The sphere is far smaller than the wavelength, and a value for a range is a mean over photon energy.", "The lowest plasmon is taken as the first energy at which ε₁ rises through zero with an ε₂ under 2, or under 5 if that zero is sharp."], "caution": "The crystal's structure or ground state is in some doubt; see the notes after the results.", "values": {"unscreened_plasma_energy_of_free_electrons_eV": 4.75, "least_unscreened_plasma_energy_over_polarisations_eV": 4.15, "polarisation_of_plasmon_and_onset": "across c", "lowest_plasmon_eV": null, "interband_onset_eV": null, "reflectance_percent": {"450 nm": 56, "550 nm": 61, "633 nm": 63, "650 nm": 63}, "permittivity_at_633_nm": {"ε1": -8.4, "ε2": 19}, "interband_ε2": {"0.5 eV": 70, "0.75 eV": 52, "1 eV": 45, "1.25 eV": 36, "1.5 eV": 25, "2 eV": 18, "3 eV": 10, "5 eV": 5.5}, "plasmonic_quality_−ε1/ε2_at_633_nm": 0.45, "colour_CIELAB": {"L*": 82, "a*": 0, "b*": 4, "C*": 4}, "sunlight_absorbed_by_an_opaque_piece_percent": 34, "daylight_through_a_10_nm_film_percent": 25, "width_of_hyperbolic_range_eV": 0.0, "absorption_of_a_small_sphere_in_water_um2_per_um3": {"400 to 700 nm": 19, "700 to 1350 nm": 4.3}, "mean_interband_ε2_from_800_to_2500_nm": 44}, "structure": {"cell": {"a": 4.842, "c": 4.616}, "sites": [["Pd", "2c", "1/3", "2/3", 0], ["Pd", "3g", 0.3377, 0, 0.5], ["In", "1a", 0, 0, 0]], "relaxed_in": "r²SCAN", "starting_structure": "a calculated one, made by putting other elements into a structure from the Materials Project or the Crystallography Open Database and relaxing it with the learned potential PET-OMat"}, "ground_state": {"method": "r²SCAN", "program": "dft", "energy_above_hull_meV_per_atom": 12, "magnetic_order": "none"}, "notes_on_the_results": {"notes": ["The free electrons' plasma energy is 4.75 eV (5.0 across c and 4.2 along c). The plasmon is given for light polarised across c, where the crystal conducts best. That polarisation's ε₁ first rises through zero at 6.62 eV, but with an ε₂ of 2.8 that is too damped to count as a plasmon. With such a loss a zero counts only if its width is under a fifth of its energy, and this one's width is 2.71 eV. That polarisation has no plasmon up to 24 eV.", "For light polarised across c, the ε₂ of the transitions between bands is already over 1 at 0.3 eV, the lowest energy that is looked at, so no onset is given.", "At 633 nm, depending on the polarisation, it reflects 60% across c and 68% along c, a contrast of 7 points by the unrounded values.", "The absorption of a small sphere of it in water has no strong, clear peak between 0.5 and 5 eV, but rises to 90 μm² per μm³ by 5 eV. The sphere's plasmon needs ε₁ near −3.5 and a small ε₂.", "From 0.68 eV to 0.87 eV, ε₁ is negative for one polarisation and positive for another, and that is the widest of several such stretches. But to count as hyperbolic it has to be larger in size than ε₂ in both, and no such range is 0.05 eV wide. Within that stretch it comes nearest at 0.76 eV, where ε is −38 + 54i across c and 10 + 63i along c.", "The remaining notes are on the crystal's structure and ground state.", "Another structure of this formula, one from Alexandria in space group Cmmm, lies 9 meV per atom below the crystal."]}, "run_times": {"this_property": ["r²SCAN single point with independent-particle optics (6 atoms, 810 k-points, 54 empty bands): 36 min on 4 vCPUs (AMD EPYC)."]}}